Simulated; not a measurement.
{"formula": "Sn2MoO6", "space_group": "P4_2/mnm", "property": "phonon spectrum", "method": {"name": "harmonic phonons by finite displacements in r²SCAN+U", "program": "Our DFT code for the forces and phonopy 4.13 for the interpolation, with our own scripts for the force constants and sums", "known_error": "In our tests of r²SCAN, 11 of 136 crystals with a measured structure had an imaginary mode, and in 7 crystals whose lowest mode was at 20i to 73i cm⁻¹, VASP's lay within 9 cm⁻¹ of it."}, "notes": ["The force constants are from frozen waves at 8 distinct wavevectors, on a superlattice that is at least 9 Å across. One 10.5 Å across wasn't run, since it might have passed our limits on one calculation's memory, time or number of runs.", "Its magnetic state has less symmetry than its space group, as has any distortion that comes with it, which can split modes, and where it makes two kinds of one named point, the softer is listed.", "The LO–TO splitting is from Born charges and ε∞ found by perturbation theory in our DFT code with PBEsol+U, on the crystal as relaxed in PBEsol+U, with a U of 4.38 eV on Mo, so the longitudinal modes and the highest frequency are less sure than the rest.", "The zone's boundary is listed only where a wave doubles the cell.", "The dispersion's lines are in the reciprocal axes of the conventional cell, and run from Γ up to the wave that doubles the primitive cell. A point with * is interpolated, which is least sure for the lowest branches, and can make a real mode imaginary. At ζ = 0 the longitudinal modes have their shift for that direction. On a superlattice under 10 Å across, a low mode with * can be off by half or more, as one was in our test of HfVGe. The moments make some equivalent directions unlike. Each line is only one of those, and its indices don't say which.", "A negative frequency is an imaginary one.", "The values leave out spin–orbit coupling.", "The remaining notes are on the crystal's structure and ground state.", "The gap in r²SCAN+U may be too narrow, but a U on Mo or W can also open a gap in a crystal that is really a metal.", "r²SCAN+U can choose the wrong magnetic order, or give one to a crystal that really has none."], "caution": "Some of these results are doubtful; see the notes after them.", "values": {"has_imaginary_modes": true, "most_imaginary_frequency_cm-1": -230, "most_imaginary_at": "Γ", "highest_frequency_cm-1": 767, "optical_frequencies_at_gamma_cm-1": [-230, -224, 129, 131, 131, 141, 142, 162, 213, 213, 226, 226, 230, 230, 240, 258, 263, 264, 268, 282, 282, 284, 284, 301, 301, 302, 340, 342, 380, 441, 477, 477, 486, 486, 494, 495, 521, 544, 563, 563, 579, 616, 617, 619, 619, 626, 665, 669, 712, 731, 764], "frequencies_at_zone_boundary_cm-1": {"Z": [-220, -220, 65, 65, 117, 117, 136, 136, 150, 150, 163, 163, 199, 199, 210, 210, 235, 235, 262, 262, 272, 272, 289, 289, 294, 294, 308, 308, 315, 315, 370, 370, 455, 455, 477, 477, 517, 517, 532, 532, 562, 562, 594, 594, 619, 619, 622, 622, 672, 672, 689, 689, 753, 753], "A": [-204, -204, 89, 89, 96, 96, 125, 125, 176, 176, 198, 198, 212, 212, 230, 230, 252, 252, 255, 255, 260, 260, 260, 260, 275, 275, 319, 319, 352, 352, 426, 426, 467, 467, 470, 470, 482, 482, 516, 516, 518, 518, 535, 535, 583, 583, 623, 623, 701, 701, 734, 734, 745, 745], "M": [-201, -201, 80, 80, 115, 115, 128, 128, 134, 134, 197, 197, 198, 198, 240, 240, 252, 252, 260, 260, 262, 262, 275, 275, 294, 294, 315, 315, 363, 363, 375, 375, 469, 469, 484, 484, 508, 508, 514, 514, 517, 517, 517, 517, 583, 583, 623, 623, 704, 704, 727, 727, 749, 749], "X": [-188, -188, 127, 127, 150, 150, 158, 158, 162, 162, 176, 176, 178, 178, 206, 206, 243, 243, 244, 244, 261, 261, 291, 291, 303, 303, 315, 315, 317, 317, 366, 366, 472, 472, 485, 485, 500, 500, 512, 512, 536, 536, 586, 586, 622, 622, 632, 632, 693, 693, 704, 704, 762, 762], "R": [-160, -160, 138, 138, 140, 140, 141, 141, 168, 168, 175, 175, 186, 186, 229, 229, 234, 234, 246, 246, 259, 259, 269, 269, 275, 275, 331, 331, 346, 346, 374, 374, 458, 458, 480, 480, 502, 502, 513, 513, 540, 540, 589, 589, 616, 616, 636, 636, 675, 675, 734, 734, 747, 747]}, "dispersion_cm-1": {"(ζ, 0, 0)": {"ζ = 0": [-230, -224, 0, 0, 0, 129, 131, 132, 141, 142, 162, 213, 213, 226, 230, 231, 235, 240, 258, 264, 268, 280, 282, 282, 284, 286, 301, 302, 340, 342, 348, 380, 441, 477, 486, 486, 494, 495, 521, 530, 544, 563, 563, 579, 616, 617, 619, 626, 665, 669, 712, 731, 740, 764], "ζ = 1/4*": [-216, -193, 75, 94, 111, 129, 132, 144, 154, 156, 168, 191, 197, 200, 207, 237, 247, 254, 259, 263, 263, 271, 274, 283, 283, 293, 293, 313, 333, 342, 354, 376, 458, 483, 485, 486, 500, 505, 512, 519, 521, 544, 583, 590, 596, 610, 649, 653, 655, 670, 711, 726, 750, 765], "ζ = 1/2": [-188, -188, 127, 127, 150, 150, 158, 158, 162, 162, 176, 176, 178, 178, 206, 206, 243, 243, 244, 244, 261, 261, 291, 291, 303, 303, 315, 315, 317, 317, 366, 366, 472, 472, 485, 485, 500, 500, 512, 512, 536, 536, 586, 586, 622, 622, 632, 632, 693, 693, 704, 704, 762, 762]}, "(ζ, ζ, 0)": {"ζ = 0": [-230, -224, 0, 0, 0, 129, 131, 132, 141, 142, 162, 213, 213, 226, 230, 231, 235, 240, 258, 264, 268, 280, 282, 282, 284, 286, 301, 302, 340, 342, 348, 380, 441, 477, 486, 486, 494, 495, 521, 530, 544, 563, 563, 579, 616, 617, 619, 626, 665, 669, 712, 731, 740, 764], "ζ = 1/4*": [-193, -185, 63, 94, 111, 135, 140, 147, 159, 168, 178, 181, 181, 205, 210, 214, 245, 249, 258, 266, 274, 276, 277, 280, 286, 293, 304, 313, 328, 352, 355, 378, 465, 479, 487, 490, 498, 500, 504, 507, 519, 552, 564, 570, 592, 620, 626, 640, 673, 693, 712, 726, 751, 767], "ζ = 1/2": [-201, -201, 80, 80, 115, 115, 128, 128, 134, 134, 197, 197, 198, 198, 240, 240, 252, 252, 260, 260, 262, 262, 275, 275, 294, 294, 315, 315, 363, 363, 375, 375, 469, 469, 484, 484, 508, 508, 514, 514, 517, 517, 517, 517, 583, 583, 623, 623, 704, 704, 727, 727, 749, 749]}, "(0, 0, ζ)": {"ζ = 0": [-230, -224, 0, 0, 0, 129, 131, 131, 141, 142, 162, 213, 213, 226, 226, 230, 231, 240, 258, 263, 264, 268, 282, 282, 284, 284, 301, 301, 304, 340, 342, 380, 477, 477, 486, 486, 494, 495, 521, 541, 563, 563, 579, 616, 617, 619, 619, 626, 659, 665, 669, 714, 731, 764], "ζ = 1/4*": [-226, -221, 44, 44, 70, 123, 124, 139, 147, 147, 176, 196, 198, 205, 205, 231, 231, 247, 263, 263, 263, 276, 276, 288, 288, 288, 308, 308, 311, 320, 358, 378, 466, 466, 478, 478, 510, 510, 525, 539, 563, 563, 584, 606, 618, 619, 619, 626, 665, 669, 676, 704, 741, 761], "ζ = 1/2": [-220, -220, 65, 65, 117, 117, 136, 136, 150, 150, 163, 163, 199, 199, 210, 210, 235, 235, 262, 262, 272, 272, 289, 289, 294, 294, 308, 308, 315, 315, 370, 370, 455, 455, 477, 477, 517, 517, 532, 532, 562, 562, 594, 594, 619, 619, 622, 622, 672, 672, 689, 689, 753, 753]}}, "density_of_states": {"bin_width_cm-1": 40, "percent_of_modes": [0, 1, 4, 8, 8, 6, 13, 7, 5, 3, 0, 4, 11, 5, 4, 6, 2, 4, 5, 1], "percent_imaginary": 3.7}, "mean_frequency_cm-1": null, "zero_point_energy_meV_per_atom": null, "vibrational_entropy_J_per_K_mol_atoms": null, "isochoric_heat_capacity_J_per_K_mol_atoms": null}, "structure": {"cell": {"a": 4.725, "c": 9.626}, "sites": [["Sn", "4e", 0, 0, 0.3329], ["Mo", "2a", 0, 0, 0], ["O", "4f", 0.3011, 0.3011, 0], ["O", "8j", 0.3061, 0.3061, 0.3344]], "relaxed_in": "r²SCAN+U (U = 2.7 eV on Mo)", "starting_structure": "a calculated one from the Alexandria database"}, "ground_state": {"method": "r²SCAN+U", "program": "our DFT code", "energy_above_hull_meV_per_atom": 17, "magnetic_order": "antiferromagnetic"}, "notes_on_the_results": {"notes": ["There are imaginary modes at 8 of the 8 wavevectors that were calculated. The lowest calculated mode is 230i cm⁻¹ at Γ. It has 86% of its kinetic energy on O and 14% on Sn. O moves furthest. So the crystal would distort at 0 K, unless zero-point motion prevents it. Heat can make such a structure stable, which harmonic phonons can't show.", "The optical frequencies at Γ are without the shift of the longitudinal modes, which takes none above the highest.", "The sums over the modes don't count as values, since they need every mode to be real. With every imaginary mode, which is 3.7% of all, taken as a real one of the same size, the sums over the zone give a mean frequency of 375 cm⁻¹, a zero-point energy of 69.7 meV per atom, and at 298 K an entropy of 17.7 and a heat capacity of 18.7 J/(K·mol of atoms). The lowest gap in the spectrum runs from 426 to 441 cm⁻¹.", "The forces are those of its calculated antiferromagnetic order at 0 K."]}, "run_times": {"this_property": ["Our DFT code, r²SCAN+U single point, 132 runs (spin-polarised): from 39 s (36 atoms, 64 k-points) to 5.0 min (72 atoms, 32 k-points) on 16 vCPUs, summing to 4.1 h.", "Our DFT code, PBEsol+U single point, 2 runs (36 atoms, 24 k-points, spin-polarised): 27 to 31 s each on 4 vCPUs (AMD EPYC).", "Our DFT code, PBEsol+U single point (36 atoms, 90 k-points, spin-polarised): 28 s on 16 vCPUs (AMD EPYC).", "Our DFT code, PBEsol+U search for the lowest filling of the orbitals (36 atoms, 12 k-points, spin-polarised, light settings): 2.5 min on 4 vCPUs (AMD EPYC).", "Our DFT code, PBEsol+U relaxation (36 atoms, 24 k-points, spin-polarised, 5 steps): 18 s on 16 vCPUs (AMD EPYC).", "Our DFT code, PBEsol+U single point with band energies, 2 runs (36 atoms, 90 k-points, spin-polarised): 39 s (bands at 15 k-points) and 87 s (bands at 59 k-points) on 16 vCPUs (AMD EPYC).", "Our DFT code, PBEsol+U DFPT permittivity and Born charges with their ground state (36 atoms, 60 k-points, 240-point k-mesh for the field's response in a reduced basis, spin-polarised): 9.8 min on 32 vCPUs (AMD EPYC).", "phonopy, phonon spectrum and thermal properties from given force constants (18 atoms): 8 s on 4 vCPUs (Intel Xeon).", "phonopy, phonon density of states from given force constants (18 atoms): 3 s on 4 vCPUs (Intel Xeon).", "phonopy, phonon dispersion from given force constants (18 atoms): 1 s on 4 vCPUs (Intel Xeon).", "Together these used 72 vCPU-hours."]}}